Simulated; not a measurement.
{"formula": "Ca4GeP4", "space_group": "P4_2/nmc", "property": "Seebeck coefficient against doping and temperature", "of": {"carriers": "electrons"}, "method": {"name": "Boltzmann equation at a constant relaxation time, on r²SCAN's bands with spin–orbit coupling", "program": "The DFT code and BoltzTraP2 26.3.1", "known_error": "In our tests on 18 doped crystals with gaps under 1 eV in r²SCAN, it missed 76 measured coefficients by 24 μV/K in the median, and nine in ten by under 100. Our checks add no k-points between the lines that a note describes, so a value can occasionally be off by several times what they show, above all where many bands cross near an edge, as in a supercell."}, "notes": ["The undoped values hang on the gap, and the coefficient above all on the assumption that electrons and holes have the same relaxation time. At 300 K they hold only for a perfect crystal, since a real one's defects can outnumber so few carriers.", "Each mass is that of one parabolic band with as many electrons and the same conductivity or Seebeck coefficient. Those are of the electrons alone, and count the undoped crystal's own among them.", "The values without an axis are for grains of all orientations side by side.", "While one sign of carrier conducts, the coefficient depends on how the relaxation time changes with energy, and not on its length. The second set of values has scattering in proportion to the density of states, which in doped crystals missed measurements by more, nearly always falling short, and sometimes had the wrong sign.", "The highest power factor is sought among the dopings of 10¹⁷ to 10²¹ per cm³ that give the coefficient the carriers' own sign, and leave the Fermi level within 0.5 eV of the gap.", "Doping only moves the Fermi level in the static crystal's bands, which is crude at 10²¹ per cm³. Phonon drag and polarons are left out, and whether the crystal can be so doped or so heated isn't calculated."], "caution": "Some of these results are doubtful; see the notes after them.", "structure": {"origin_choice": 2, "cell": {"a": 8.295, "c": 6.191}, "sites": [["Ca", "8g", 0.25, 0.0184, 0.5696], ["Ge", "2a", 0.75, 0.25, 0.75], ["P", "8g", 0.25, 0.517, 0.0369]], "relaxed_in": "r²SCAN", "starting_structure": "a calculated one from the Alexandria database"}, "values": {"net_doping_per_cm3": [1e+18, 1e+19, 1e+20, 1e+21], "seebeck_coefficient_microvolt_per_K": {"300 K": [-415, -223, -73, null], "600 K": [-242, -299, -131, null], "900 K": [-114, -202, -172, null]}, "seebeck_coefficient_with_scattering_by_density_of_states_microvolt_per_K": {"300 K": [-372, -183, -48, null], "600 K": [-367, -260, -94, null], "900 K": [-268, -256, -129, null]}, "seebeck_coefficient_by_axis_microvolt_per_K": {"a": {"300 K": [-414, -222, -72, null], "600 K": [-228, -296, -130, null], "900 K": [-100, -192, -170, null]}, "c": {"300 K": [-419, -227, -77, null], "600 K": [-304, -307, -137, null], "900 K": [-170, -237, -180, null]}}, "conductivity_over_relaxation_time_1e18_per_ohm_m_s": {"300 K": [0.054, 0.53, 5.1, null], "600 K": [0.12, 0.53, 5.0, null], "900 K": [0.71, 0.92, 4.9, null]}, "conductivity_over_relaxation_time_by_axis_1e18_per_ohm_m_s": {"a": {"300 K": [0.065, 0.64, 6.1, null], "600 K": [0.15, 0.63, 5.9, null], "900 K": [0.86, 1.1, 5.8, null]}, "c": {"300 K": [0.032, 0.32, 3.2, null], "600 K": [0.071, 0.33, 3.2, null], "900 K": [0.42, 0.56, 3.2, null]}}, "undoped_seebeck_coefficient_microvolt_per_K": {"300 K": -231, "600 K": -122, "900 K": -100}, "undoped_seebeck_coefficient_with_scattering_by_density_of_states_microvolt_per_K": {"300 K": -639, "600 K": -363, "900 K": -268}, "undoped_seebeck_coefficient_by_axis_microvolt_per_K": {"a": {"300 K": -197, "600 K": -102, "900 K": -86}, "c": {"300 K": -396, "600 K": -211, "900 K": -158}}, "undoped_conductivity_over_relaxation_time_1e18_per_ohm_m_s": {"300 K": 0.00066, "600 K": 0.1, "900 K": 0.7}, "undoped_conductivity_over_relaxation_time_by_axis_1e18_per_ohm_m_s": {"a": {"300 K": 0.00082, "600 K": 0.13, "900 K": 0.85}, "c": {"300 K": 0.00034, "600 K": 0.056, "900 K": 0.41}}, "undoped_carriers_of_each_sign_per_cm3": {"300 K": 8300000000000000.0, "600 K": 1.3e+18, "900 K": 9.8e+18}, "fermi_level_above_the_conduction_band_bottom_eV": {"300 K": [-0.06, 0.01, 0.14, null], "600 K": [-0.14, -0.05, 0.12, null], "900 K": [-0.12, -0.09, 0.09, null]}, "conductivity_mass_in_electron_masses": {"300 K": [0.53, 0.53, 0.55, null], "600 K": [0.54, 0.54, 0.56, null], "900 K": [0.56, 0.56, 0.58, null]}, "seebeck_mass_in_electron_masses": {"300 K": [0.54, 0.54, 0.54, null], "600 K": [0.54, 0.54, 0.55, null], "900 K": [0.55, 0.55, 0.55, null]}, "highest_power_factor_over_relaxation_time_1e10_W_per_m_K2_s": {"300 K": 3.2, "600 K": 8.7, "900 K": 15}, "doping_at_that_power_factor_per_cm3": {"300 K": 3e+19, "600 K": 1e+20, "900 K": 2e+20}, "seebeck_coefficient_at_that_power_factor_microvolt_per_K": {"300 K": -136, "600 K": -134, "900 K": -132}, "gap_of_these_bands_eV": 0.41}, "ground_state": {"method": "r²SCAN", "program": "dft", "energy_above_hull_meV_per_atom": 26, "magnetic_order": "none"}, "notes_on_the_results": {"notes": ["The undoped crystal's own electrons and holes change the coefficient by 10 μV/K or more up to 10¹⁸ per cm³ at 600 K and up to 10¹⁹ at 900 K, and the second set's often at heavier doping and lower temperature too. Those values hang on the gap, and on giving electrons and holes the same relaxation time. r²SCAN usually makes a gap too narrow. HSE06 gives these bands a gap of 0.79 eV.", "The bands have a gap of 0.41 eV, against a gap of 0.42 eV without spin–orbit coupling.", "Within 0.3 eV of their bottom, the conduction bands have minima at Γ (one valley).", "The sums count the calculated bands' states within 1.2 eV of the band edges, with BoltzTraP2's limit on the Fermi function's argument (fd._FD_XMAX) set to 60. For the second set, our script finds the mean squared velocity at each energy in bins of 0.005 meV, on up to eight randomly shifted k-meshes.", "BoltzTraP2 interpolated the bands from 260 k-points that symmetry leaves distinct, and misses further points near the edges by about 1 meV. The crystal's lattice planes lie up to 8.3 Å apart, so each k-point near a band edge was put on a line of 16 across the zone, at right angles to those planes. As a check, the sums were repeated with lines of half as many, with other random shifts. That changes the given tables of Seebeck coefficients and conductivities by 1% or less, with a coefficient's size taken as at least 86 μV/K and at most 500.", "A null Seebeck coefficient at one doping is where the Fermi level would lie over 0.5 eV beyond the gap, which wasn't calculated.", "The remaining notes are on the crystal's structure and ground state.", "The crystal lies 26 meV per atom above another structure of this formula, one built by analogy with a form of Ca₄SiP₄, in space group P-43n.", "In r²SCAN, a gap as narrow as this crystal's is often half the real one, or less."]}, "run_times": {"this_property": ["r²SCAN+SOC single point with band energies, 3 runs (18 atoms, 54 k-points): from 33 s (bands at 18 k-points) to 64 s (bands at 51 k-points) on 16 vCPUs (Intel Xeon), summing to 2.6 min.", "r²SCAN+SOC single point with band energies (18 atoms, 54 k-points, bands at 193 k-points): 3.8 min on 16 vCPUs (Intel Xeon).", "BoltzTraP2, band interpolation and Boltzmann transport, 2 runs (18 atoms, 12 bands): 9 s (260 irreducible k-points) and 9 s (170 irreducible k-points) on 4 vCPUs (AMD EPYC).", "BoltzTraP2, band interpolation and search for valleys (18 atoms, 12 bands, 73 irreducible k-points): 1 s on 4 vCPUs (AMD EPYC).", "Together these used 1.7 vCPU-hours."]}}